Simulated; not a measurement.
{"formula": "Rb2Li14Pb3O14", "space_group": "Immm", "property": "point defect", "of": {"defect": "interstitial O"}, "method": {"name": "r²SCAN supercell at one k-point, searched from several starting structures in PBEsol, corrected for its size, and set against HSE06's band edges", "program": "VASP 6.6.1, with our DFT code for the band edges and the permittivity, and pydefect 0.10.1 for the correction"}, "notes": ["Charges from +2 to −2 were calculated, in a supercell of 132 atoms whose images lie 10.8 Å apart. There, at one mean-value k-point, away from Γ, VASP relaxed 18 defect structures with PBEsol, and then, with r²SCAN, the best at each charge that the defect held. A relaxation stops, often at its first step in the second functional, once it is predicted to gain under 4 meV more in the first or 8 meV in the second, and that gain is counted. One that runs out of steps may have up to 50 meV left. The size correction (after Kumagai and Oba) uses a static permittivity of 8.5 to 14.4 by axis.", "Each charge's spin was chosen at a k-point that splits degenerate levels, and in PBEsol unless another came close there, so a higher one may be the true one. Only its likeliest places were calculated, so a lower one may have been missed. Only the nearest neighbours are listed, so longer bonds may be left out.", "The remaining notes are on the crystal's structure and ground state.", "The gap in r²SCAN is typically 20 to 30% too narrow, by our tests."], "caution": "Some of these results are doubtful; see the notes after them.", "structure": {"cell": {"a": 7.27, "b": 7.958, "c": 12.837}, "sites": [["Rb", "4e", 0.2671, 0, 0], ["Li", "4g", 0, 0.3421, 0], ["Li", "8l", 0, 0.3547, 0.2688], ["Li", "16o", 0.2273, 0.344, 0.1345], ["Pb", "2c", 0.5, 0.5, 0], ["Pb", "4i", 0, 0, 0.228], ["O", "4f", 0.2048, 0.5, 0], ["O", "8l", 0, 0.187, 0.3728], ["O", "8l", 0, 0.2184, 0.1289], ["O", "8m", 0.2915, 0, 0.2497]], "relaxed_in": "r²SCAN", "starting_structure": "a calculated one from the Materials Project"}, "values": {"stable_charges": null, "transition_levels": null, "formation_energy_with_fermi_level_at_valence_band_top_eV": null, "formation_energy_with_fermi_level_in_mid_gap_eV": null}, "ground_state": {"method": "r²SCAN", "program": "our DFT code", "energy_above_hull_meV_per_atom": 0, "magnetic_order": "none"}, "notes_on_the_results": {"notes": ["The band edges are HSE06's, by our DFT code, 3.4 eV apart. Aligned by the mean electrostatic potential, HSE06's valence-band top lies 0.65 eV below r²SCAN's, and its conduction-band bottom 0.22 eV above r²SCAN's, whose gap is 2.55 eV with the supercell's settings. These values leave out spin–orbit coupling, which widens the ground state's gap by 0.02 eV. Unless it is said below, a deep level stays put while those edges move, so its depth changes by that edge's shift.", "The defect's levels aren't settled, since at a charge of −2 a run didn't finish or didn't settle.", "The study goes on without counting those runs of the defect, so none of the numbers below is settled. As the Fermi level rises through the gap, the defect's charge goes from +2 to +1, then 0. (+2/+1) lies 0.21 eV above the valence-band top and 3.21 eV below the conduction-band bottom. (+1/0) lies 1.06 eV above the valence-band top and 2.36 eV below the conduction-band bottom.", "At a charge of 0, it has 1 O at 1.46 Å. At a charge of +1, with one unpaired electron and 87% of the atoms' spin on three O, it has 1 O at 1.37 Å. At a charge of +2, it has 2 O at 1.47 Å, and one Li atom has moved 0.8 Å off its site.", "Formation energy, not settled: 2.12 eV with the Fermi level in mid-gap (0.84 eV at the valence-band top and 2.12 eV at the conduction-band bottom), under the conditions of growth that favour the defect most, with a chemical potential, counted from the element at 0 K, of −1.10 eV for O, in equilibrium with O₂ gas at 1000 K and 1 bar. Under the conditions that favour it least, it costs 0.34 eV more.", "At a charge of +1 the defect can capture an electron from the conduction-band bottom, which frees 2.36 eV. Its luminescence isn't settled, since its levels aren't, so these numbers are only for information. The atoms then move, by 2.8 amu^½ Å in mass-weighted distance, and give 1.11 eV to phonons, so the emission peaks at 1.25 eV. Of that relaxation, 0.33 eV is the correction for the cell's size, mostly for the ions' polarisation beyond it. The motion and its forces are only those within the cell. By the forces that set off that motion, the phonons' mean energy is 71 meV, and so the Huang–Rhys factor is 16. That makes the band 0.66 eV wide at half its height in the cold, and 0.70 eV at 300 K. The two states' parabolas cross 0.35 eV up, which is the classical barrier to capture without light. Any error in HSE06's gap passes into these energies.", "At a charge of −2 at least one starting structure didn't settle, or rearranged the whole cell, and is left out. That near the valence-band top, and at so high a charge, (+2/+1) may not lie in the gap at all, given the error of the correction for the cell's size."], "on_the_method": {"known_error": "This sort of defect wasn't checked systematically, but donors' levels deeper than 0.1 eV were 0.4 eV from measured ones on average, and anion vacancies' 0.6 eV; formation energies were 0.5 eV off for Schottky and Frenkel pairs, nearly all in halides, and a like calculation of neutral oxygen vacancies was 0.8 eV off."}}, "run_times": {"this_property": ["Our DFT code, r²SCAN single point (33 atoms, 32 k-points): 19 s on 4 vCPUs (AMD EPYC).", "Our DFT code, HSE06 single point with band energies (33 atoms, 32 k-points, bands at 2 k-points): 2.3 min on 16 vCPUs (AMD EPYC).", "Our DFT code, r²SCAN single point with band energies (33 atoms, 4×4×4 k-mesh, bands at 4 k-points): 7 s on 16 vCPUs (AMD EPYC).", "Our DFT code, r²SCAN DFPT Γ-point phonons, permittivity and Born charges with their ground state (33 atoms, 48 k-points, further k-points of its own for the field's response): 89 s on 16 vCPUs (AMD EPYC).", "pydefect, finite-size charge corrections, 19 runs: 2 to 3 s each on 4 vCPUs, summing to 51 s.", "Its runs, timed or not, include those on the perfect crystal, and any on an element, but not those behind its hull of competing phases."]}}